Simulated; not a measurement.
{"formula": "BaSrAg2Te2F2", "space_group": "P4mm", "property": "point defect", "of": {"defect": "Sr vacancy"}, "method": {"name": "HSE06 supercell at one k-point, with the atoms held where r²SCAN left them after a search in PBEsol, and corrected for its size", "program": "VASP 6.6.1, with our DFT code for the band gap and the permittivities, and pydefect 0.10.1 for the correction"}, "notes": ["Charges from +2 to −2 were calculated, in a supercell of 48 atoms whose images lie 9.9 Å apart. There, at one mean-value k-point, away from Γ, VASP relaxed 13 defect structures with PBEsol, and then, with r²SCAN, the best at each charge that the defect held. A relaxation stops, often at its first step in the second functional, once it is predicted to gain under 4 meV more in the first or 8 meV in the second, and that gain is counted. One that runs out of steps may have up to 50 meV left. The size correction (after Kumagai and Oba) uses a static permittivity of 13.2 to 13.9 by axis.", "At a charge of 0 or above, the vacancy's holes can bond the anions around it in many ways. So further starting structures brought those anions together, or moved one towards the empty site. The most promising new structures, if any, were also relaxed in r²SCAN, and count where it finds them clearly lower. A still lower one isn't ruled out.", "The remaining notes are on the crystal's structure and ground state.", "r²SCAN puts Cu's and Ag's filled d levels too high, so such a compound's gap is typically 0.6 to 1.1 eV too narrow, and can close.", "With spin–orbit coupling a gap in r²SCAN is usually too narrow, so it needn't be nearer the real one than the gap without."], "caution": "Some of these results are doubtful; see the notes after them.", "structure": {"cell": {"a": 4.439, "c": 9.715}, "sites": [["Ag", "2c", 0.5, 0, 0], ["Ba", "1a", 0, 0, 0.3634], ["Sr", "1b", 0.5, 0.5, 0.6436], ["Te", "1a", 0, 0, 0.8091], ["Te", "1b", 0.5, 0.5, 0.1925], ["F", "2c", 0.5, 0, 0.5159]], "relaxed_in": "r²SCAN", "starting_structure": "a calculated one from the Open Quantum Materials Database"}, "values": {"host_band_gap_eV": 2.29, "stable_charges": null, "transition_levels": [{"charges": "0/-1", "above_valence_band_eV": null, "below_conduction_band_eV": null}, {"charges": "-1/-2", "above_valence_band_eV": null, "below_conduction_band_eV": null}]}, "ground_state": {"method": "r²SCAN", "program": "our DFT code", "energy_above_hull_meV_per_atom": 7, "magnetic_order": "none"}, "notes_on_the_results": {"notes": ["VASP then ran HSE06 on two of the defect's structures and on the perfect cell, with the atoms held. Those are the states that were stable in r²SCAN or might become so, and the hybrid hasn't tested any other charge. The valence-band top is the perfect cell's highest level, moved by r²SCAN's step from its k-point to the true top, and the gap of 2.3 eV is HSE06's by our DFT code. These values leave out spin–orbit coupling, which narrows the ground state's gap by 0.20 eV.", "As the Fermi level rises through the gap, the defect's charge seems to go from 0 to −1, then −2. (0/−1) isn't settled: at a charge of 0, a further hole may well be held like the one before it, but this method can't show by how much. (−1/−2) isn't settled: at a charge of −1, no state was found that holds its hole, but with a calculated band mass of 0.88 free-electron masses that would be bound too tightly for a hydrogen-like model. It isn't known whether the defect can turn positive.", "Counting from the valence-band top, the study from r²SCAN's energies, in the same gap, has (0/−1) not settled; (−1/−2) not settled. Not all of that study's levels are settled.", "At a charge of −2, its 4 nearest F (at first 2.54 Å away) move about 0.4 Å outwards.", "In HSE06 some of the charge is in a band at a charge of −1, so that state is left out.", "These further numbers aren't settled. A state at a charge of −1 isn't counted, since some of the charge is in a band. If it is counted, then by HSE06's own states, at −1 and −2, (−1/−2) lies 0.40 eV above the valence-band top. The energy of so spread a hole depends on the cell. At its one k-point, the perfect crystal's highest filled level lies 0.11 eV below the valence-band top, and the hole gains up to 0.11 eV by exchange with itself."], "on_the_method": {"known_error": "This sort of defect wasn't checked systematically, but donors' levels deeper than 0.1 eV were 0.3 eV from measured ones on average, and anion vacancies' 0.5 eV."}}, "run_times": {"this_property": ["Our DFT code, r²SCAN single point (8 atoms, 75 k-points): 8 s on 4 vCPUs (AMD EPYC).", "Our DFT code, HSE06 single point with band energies (8 atoms, 75 k-points, bands at 1 k-point): 39 s on 16 vCPUs (AMD EPYC).", "Our DFT code, r²SCAN single point with band energies (8 atoms, 147 k-points, bands at 4 k-points): 11 s on 4 vCPUs (AMD EPYC).", "Our DFT code, r²SCAN DFPT Γ-point phonons, permittivity and Born charges with their ground state (8 atoms, 72 k-points, 200-point k-mesh for the density and further k-points of its own for the field's response): 34 s on 16 vCPUs (AMD EPYC).", "pydefect, finite-size charge corrections, 8 runs: 2 to 3 s each on 4 vCPUs, summing to 17 s.", "Its runs, timed or not, include those on the perfect crystal, and the semilocal search for the defect's structures."]}}